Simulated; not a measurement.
{"formula": "LiFeP2O7", "space_group": "P2_1", "property": "magnetic ordering temperature, exchange couplings and magnons", "method": {"name": "r²SCAN+U (U = 2.5 eV on Fe) fit to collinear orders' energies, with a classical Monte Carlo", "program": "The DFT code and UppASD 6.0.2", "known_error": "On oxides and fluorides with a U it was mostly too low, and came within a quarter of the measured ordering temperature for 7 of 9 in our first test but only 1 of 11 in a second, where it gave 0.1 to 2 times the measured one, and it was far too high for a ferromagnetic iodide."}, "notes": ["The couplings are from the energies of collinear orders, with the relaxed crystal held. 17 runs were made, in cells of up to 44 atoms. The k-meshes have 24 to 40 points.", "The magnons are from linear spin-wave theory without anisotropy.", "The Curie–Weiss temperature is much rougher than an ordering temperature, and can have the wrong sign where couplings compete.", "A coupling's neighbours are the number of such pairs that an atom of its first site has, on average.", "With the same couplings, quantum spins S would have mean-field and Curie–Weiss temperatures (S + 1)/S times as large as these classical ones.", "With a U the couplings and magnons may still be too strong. Classical spins order too low, which can hide that in the temperature.", "The remaining notes are on the crystal's structure and ground state.", "In our tests on oxides, the gap in r²SCAN with a U missed measured ones by 0.5 eV on average, and was about as often too wide as too narrow.", "r²SCAN+U can choose the wrong magnetic order, or give one to a crystal that really has none."], "values": {"neel_temperature_K": 31, "mean_field_temperature_K": 44, "curie_weiss_temperature_K": -54, "model_keeps_the_order": true, "magnon_bandwidth_meV": 5.1, "fastest_magnon_speed_km_per_s": 3.1, "slowest_magnon_speed_km_per_s": 0.9, "mean_spins_with_what_they_induce_μB": {"Fe": 5.0}, "chief_couplings": [{"pair": "Fe–Fe", "distance_Å": 4.84, "neighbours": 2, "spins": "parallel", "J_meV": -0.62}, {"pair": "Fe–Fe", "distance_Å": 5.2, "neighbours": 2, "spins": "opposed", "J_meV": -0.22}, {"pair": "Fe–Fe", "distance_Å": 5.56, "neighbours": 2, "spins": "opposed", "J_meV": -2.12}, {"pair": "Fe–Fe", "distance_Å": 6.31, "neighbours": 2, "spins": "opposed", "J_meV": -2.21}, {"pair": "Fe–Fe", "distance_Å": 6.36, "neighbours": 2, "spins": "opposed", "J_meV": -1.82}, {"pair": "Fe–Fe", "distance_Å": 7.06, "neighbours": 2, "spins": "parallel", "J_meV": -0.04}]}, "structure": {"cell": {"a": 4.838, "b": 8.106, "c": 6.977, "beta": 109.28}, "sites": [["Li", "2a", 0.1768, 0, 0.1671], ["Fe", "2a", 0.2186, 0.3613, 0.2342], ["P", "2a", 0.2075, 0.0768, 0.5824], ["P", "2a", 0.4019, 0.6809, 0.0235], ["O", "2a", 0.0619, 0.5375, 0.3628], ["O", "2a", 0.134, 0.1648, 0.3792], ["O", "2a", 0.1902, 0.8253, 0.9807], ["O", "2a", 0.2458, 0.516, 0.0115], ["O", "2a", 0.3923, 0.9244, 0.5853], ["O", "2a", 0.3996, 0.2088, 0.7438], ["O", "2a", 0.3962, 0.1801, 0.1029]], "relaxed_in": "r²SCAN+U (U = 2.5 eV on Fe)", "starting_structure": "a measured one from the Crystallography Open Database"}, "measured": ["The measured magnetic order is antiferromagnetic, slightly canted, at 5 K, by magnetisation measurements, on a single crystal (Liang et al., arXiv:1208.6182, 2012).", "The measured Néel temperature is 26.9 K, by ac susceptibility, on a single crystal (Liang et al., arXiv:1208.6182, 2012).", "A real order can be non-collinear, or repeat over a longer distance than any of the few arrangements that are calculated."], "ground_state": {"method": "r²SCAN+U", "program": "dft", "energy_above_hull_meV_per_atom": 0, "magnetic_order": "antiferromagnetic"}, "notes_on_the_results": {"notes": ["They are fitted to E = −Σ J e·e over pairs of unit vectors, so a positive J favours parallel spins. There are 7 couplings, out to 7.1 Å, which take in those of longer bonds. Of the couplings, 1 is too small to tell from none, and taken as none. The fit misses the energies by 0.01 meV per spin, where those energies span 13 meV per spin.", "All of one atom's couplings add up to: Fe +11.4 meV. In such a sum each counts as positive where it favours this order. In the model, parallel spins lie 13 meV per spin above this order, with the structure held.", "In the model this order is stable against every small turn, so no spiral, canting or other order lies lower."]}, "run_times": {"this_property": ["r²SCAN+U single point, 16 runs (spin-polarised): from 15 s to 49 s (both of those: 44 atoms, 24 k-points) on 16 vCPUs, summing to 7.2 min.", "r²SCAN+U single point (22 atoms, 40 k-points, spin-polarised): 28 s on 4 vCPUs (AMD EPYC).", "UppASD, classical Heisenberg Monte Carlo temperature scan with the model's ground state and spin waves (2 spins and 12 couplings per cell, supercells of some thousands of spins): 15 s on 16 vCPUs (Intel Xeon).", "Together these used 2.0 vCPU-hours."]}}